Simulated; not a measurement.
{"formula": "LiCe5S8", "space_group": "I-4", "property": "a calculation that gave no result", "of": {"calculation": "a calculation of field gradients", "settings": {"element": "Li", "spin_orbit": false}}, "method": {"name": "a calculation of field gradients, for the crystal as relaxed in r²SCAN", "program": "dft"}, "notes": ["The remaining notes are on the crystal's structure and ground state.", "r²SCAN leaves the 4f electron of trivalent Ce at the Fermi level, which can make an insulator a metal. A partly filled 4f shell has several states in r²SCAN, and a calculation can end in one that is up to 0.1 eV per atom above the lowest.", "Beside the open 4f shell of trivalent Ce, Eu or Yb, the gap in r²SCAN usually opens at the 4f levels, and was 4 to 8 times too narrow in our tests on five oxides.", "r²SCAN can choose the wrong magnetic order, or give one to a crystal that really has none."], "caution": "The crystal's structure or ground state is in some doubt; see the notes after the results.", "structure": {"cell": {"a": 8.596, "c": 8.683}, "sites": [["Li", "2a", 0, 0, 0], ["Ce", "2c", 0, 0.5, 0.25], ["Ce", "8g", 0.1301, 0.2521, 0.6302], ["S", "8g", 0.0691, 0.3182, 0.9517], ["S", "8g", 0.075, 0.1819, 0.314]], "relaxed_in": "r²SCAN", "starting_structure": "a calculated one, made by putting other elements into a structure from the Materials Project or the Crystallography Open Database and relaxing it with the learned potential PET-OMat"}, "ground_state": {"method": "r²SCAN", "program": "dft", "energy_above_hull_meV_per_atom": 15, "magnetic_order": "ferromagnetic", "kind_of_order_is_decided_in_this_method": false}, "notes_on_the_results": {"notes": ["The electrons settled in another state when they were calculated again.", "The remaining notes are on the crystal's structure and ground state.", "The magnetic order is undecided, since the lowest states are too close to rank with confidence.", "The magnetic order is in doubt, since the runs that ranked the orders may have filled the orbitals differently."]}, "run_times": {"this_calculation": ["r²SCAN single point with electric field gradients, 2 runs (14 atoms, 108 k-points, spin-polarised): 5.7 to 7.1 min each on 16 vCPUs (Intel Xeon)."]}}